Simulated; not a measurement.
{"formula": "BaSnF4", "space_group": "R-3m", "property": "orbital make-up of the electronic states", "method": {"name": "r²SCAN, with Löwdin's projections of the states", "program": "our DFT code", "known_error": "In our tests on 61 crystals, our DFT code and VASP agreed within 0.05 eV on a centre and 1 point on a share nine times in ten, but another choice of orbitals often changes a share by 10 to 60% of itself, and typically moves a centre by 0.1 eV, or by 0.3 for an early metal's d and 0.7 for a metal's p."}, "notes": ["Our DFT code projects the states on free atoms' orbitals, made orthogonal by Löwdin's method, and our own script averages over energy, so counts and shares are approximate.", "A shell's centre is the mean energy of the middle 80% of its filled states, over all its element's atoms, and its marks are the means around their 10% and 90% points. Its count includes its share of the bonds, so a formally empty shell has one too.", "What a shell has below the lowest energy that is counted, as in the 2s bands of N, O and F, is left out, so its count can be short.", "Energies are from the valence-band top, and states are counted down to −12 eV, or −17 for Ba 5p and Sn 5s. A shell may have gaps between its marks, so its centre is a mean and needn't be a level. Weight in a distant band can pull a mark far out, and the centre too.", "The shares of the highest filled and the lowest empty state are means over any states that are degenerate with them. Those within 0.3 eV can differ, since a flatter band nearby can outweigh that state.", "The rest of the states lies in shells that aren't named, such as most elements' outer s, or in no orbital, as between the atoms. Most metals' empty p shells aren't projected on, so their neighbours' counts and shares take in part of that weight.", "The empty d shell of Ba is projected on for the shares, and not for the counts.", "The d shell of Ba is wide enough to take in part of the neighbours' states, so its weight in the filled states can be too high.", "These states are calculated without spin–orbit coupling, which would split Ba 5p and Sn 5p.", "The remaining notes are on the crystal's structure and ground state.", "The gap of a halide in r²SCAN is typically 25 to 35% too narrow, by our tests."], "caution": "The crystal's structure or ground state is in some doubt; see the notes after the results.", "structure": {"cell": {"a": 4.273, "c": 20.582}, "sites": [["Ba", "3a", 0, 0, 0], ["Sn", "3b", 0, 0, 0.5], ["F", "6c", 0, 0, 0.1303], ["F", "6c", 0, 0, 0.3794]], "relaxed_in": "r²SCAN", "starting_structure": "a calculated one from the Materials Project"}, "values": {"filled_shells": {"Ba 5p": {"electrons_per_atom": 5.9, "centre_eV": -10.69, "lower_mark_eV": -10.8, "upper_mark_eV": -9.0}, "Sn 5s": {"electrons_per_atom": 1.9, "centre_eV": -3.33, "lower_mark_eV": -6.3, "upper_mark_eV": -0.1}, "Sn 5p": {"electrons_per_atom": 0.7, "centre_eV": -4.11, "lower_mark_eV": -4.5, "upper_mark_eV": -3.3}, "F 2p": {"electrons_per_atom": 5.7, "centre_eV": -3.44, "lower_mark_eV": -4.8, "upper_mark_eV": -2.4}}, "shares_within_0.3_eV_of_the_valence_band_top_percent": {"F 2p": 49, "Sn 5s": 48, "Ba 5d": 1, "the rest": 2}, "shares_within_0.3_eV_of_the_conduction_band_bottom_percent": {"Sn 5p": 60, "Ba 5d": 10, "F 2p": 8, "the rest": 22}, "shares_of_the_highest_filled_state_percent": {"Sn 5s": 50, "F 2p": 48, "Ba 5d": 1, "the rest": 1}, "shares_of_the_lowest_empty_state_percent": {"Sn 5p": 53, "F 2p": 5, "Ba 5d": 4, "the rest": 37}}, "ground_state": {"method": "r²SCAN", "program": "our DFT code", "energy_above_hull_meV_per_atom": 128, "magnetic_order": "none"}, "notes_on_the_results": {"notes": ["The highest energy at which Ba 5p holds most of the states is −10.51 eV, and the next band begins 4.10 eV above that.", "The remaining notes are on the crystal's structure and ground state.", "The crystal lies 128 meV per atom above another structure of this formula, one from the Materials Project in space group P4/nmm."]}, "run_times": {"this_property": ["Our DFT code, r²SCAN single point with density of states, 2 runs (6 atoms, 7×7×7 k-mesh, 15×15×15 k-mesh for the density of states): 12 to 17 s each on 16 vCPUs (Intel Xeon).", "Of these, the runs added for the analysis of the shells (methods run: r²SCAN) used 3.2 vCPU-minutes.", "Of these, the runs added for the analysis of the band edges (methods run: r²SCAN) used 4.5 vCPU-minutes.", "A calculation may also rest on runs that weren't added for it."]}}